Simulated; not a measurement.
{"formula": "Ba2ScOsO6", "space_group": "Fm-3m", "property": "altermagnetism and spin splitting", "method": {"name": "r²SCAN", "program": "dft", "known_error": "Its classing of a given order agreed with a second analysis for all 137 antiferromagnets in our tests, so it is as sure as the calculated order and structure."}, "notes": ["These values belong to the calculated collinear order, which may well not be the real one, and another order would have others.", "The values leave out spin–orbit coupling.", "The remaining notes are on the crystal's structure and ground state.", "The magnetic orders were compared without spin–orbit coupling, which is strong on Os, and can change which is lowest.", "r²SCAN can choose the wrong magnetic order, or give one to a crystal that really has none."], "caution": "The crystal's structure or ground state is in some doubt; see the notes after the results.", "values": {"is_altermagnet": false, "largest_spin_moment_within_a_sphere_μB": 1.31}, "structure": {"cell": {"a": 8.157}, "sites": [["Ba", "8c", 0.25, 0.25, 0.25], ["Sc", "4a", 0, 0, 0], ["Os", "4b", 0.5, 0.5, 0.5], ["O", "24e", 0.2583, 0, 0]], "relaxed_in": "r²SCAN", "starting_structure": "a calculated one from the Materials Project"}, "ground_state": {"method": "r²SCAN", "program": "dft", "energy_above_hull_meV_per_atom": 0, "magnetic_order": "antiferromagnetic"}, "notes_on_the_results": {"notes": ["In the calculated order, spins are opposed in 2/3 of the Os–Os pairs at 5.77 Å and in none at 8.16 Å. The real crystal's pattern can be another.", "It isn't an altermagnet, since a translation takes one spin's atoms to the other's, which makes the two spins' bands the same at every k-point. None of the orders that were searched is one.", "The remaining notes are on the crystal's structure and ground state.", "Without a U, the gap in r²SCAN of a compound with moments on an open d shell can be several times too narrow."]}}